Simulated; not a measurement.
{"fragment": "CH3CH2CHC", "formula": "C4H6", "face": "Mo(110)", "about": "Part of a network of reactions for the thermal atomic layer deposition of Mo on itself. The slab was cut from the crystal at rev-vdW-DF2's lattice (a = 3.149 Å), and is 6.7 Å thick, with its lowest 50% of atoms held. In rev-vdW-DF2's tests of this slab with Cl, CO and an adatom, a finer k-mesh than the energies' moved an energy of adsorption by up to 0.03 eV (1.5%), a wider cell (where the site was the same) by 0.02 eV (0.8%), and more held layers by 0.02 eV (0.9%), where the percentages are of those energies' mean size. ", "method": "Plane-wave PAW DFT. rev-vdW-DF2 made the structures and vibrations, from starts that learned potentials proposed, and r²SCAN+rVV10, optB88-vdW and RPBE are single points on those structures. optB88-vdW is close kin to rev-vdW-DF2, so their agreement shows little, and RPBE has no dispersion, so it binds large fragments too weakly. A star marks what is adsorbed. Each fragment is alone in its cell on a clean face, where a film that grows is crowded and rough. Energies are electronic, with no zero-point energy unless they say so. The slab is Mo64, with its lowest 32 atoms held, in a cell of 1.12 nm² by 25 Å, with a dipole correction. Its k-mesh is 2×2 shifted for structures and 3×3 for energies, which are extrapolated from a Gaussian smearing of 0.2 eV. Each energy had a search for lower electronic states. rev-vdW-DF2's also tested for a magnet, and the other methods have spin only where it found one. Free molecules and solids were relaxed in rev-vdW-DF2 too, in cells and meshes of their own, and each method has one cutoff for them and the slab. Atoms count as bonded within 1.22 times the sum of their covalent radii plus 0.1 Å, and hollows of different stacking aren't told apart. Wavenumbers are with the slab held still, so by the reduced mass the stretch of a bond to one of its atoms is too low, by up to about half where that atom is much the lighter.", "search": "The learned potential PET-MAD relaxed 112 starts, which were made by docking it at random sites. It then tried 64 changes to the lowest. Another learned potential relaxed 144 more starts. DFT relaxed 5 of the proposed structures.", "known_errors": ["Against 9 binding energies of H, O and small molecules on Ru, Rh and Ir, derived from measurements, the mean absolute error was 0.33 eV (29% of the mean size) in rev-vdW-DF2, 0.49 (43%) in r²SCAN+rVV10, 0.33 (29%) in optB88-vdW and 0.29 (25%) in RPBE. In rev-vdW-DF2, all of them were too strong. RPBE's error is mostly that of NH₃ and two alkanes, which it binds too weakly or not at all. In rev-vdW-DF2, 7 differences between them of over 0.2 eV (0.61 on average) were 25% off, and 100% had the right sign. So rev-vdW-DF2 missed our pass mark (0.2 eV and 25%, with differences under 50% off and 85% right in sign). Trends between faces are barely tested. No measured case had a halogen, a precursor or a large ligand, or was on Mo or a compound.", "A random 75 early fragments were searched again, about three times as hard and from another seed. In rev-vdW-DF2 that found a state over 0.1 eV lower (3% of a mean formation energy) in 6 of them, by at most 0.8 eV. The larger ones among them had had about 50 to 65 starts on PET-MAD, where later ones have 112."], "formation_energy_eV": {"reaction": "4 CH4(g) → CH3CH2CHC* + 5 H2(g)", "rev-vdW-DF2": 2.25, "r²SCAN+rVV10": 2.51, "optB88-vdW": 2.29, "RPBE": 3.61, "range": "1.36 eV, 51% of their mean size (0.26 eV without RPBE)", "signs": "agree"}, "in_rev-vdW-DF2": {"bonded": "C to 3 Mo; C to 2 Mo; H to 1 Mo", "bonds_to_the_slab_Å": {"C1–Mo(s)": [2.1, 2.13, 2.16], "C2–Mo(s)": [2.29, 2.55], "H3–Mo(s)": [2.11]}, "own_bonds_Å": {"C1–C2": 1.43, "C2–H3": 1.15, "C2–C4": 1.52, "C4–C7": 1.52}, "bader_charge_e": -1.09, "bader_charges_e": {"C1": -0.84, "C2": -0.26, "C4": 0.06, "C7": 0.02}, "work_function_eV": {"clean": 4.84, "with_it": 4.44}, "d_band_centre_of_the_bonded_atoms_when_clean_eV": -0.21, "largest_move_of_a_slab_atom_Å": 0.12, "wavenumbers_cm-1": "59 82 132 175 242 275 308 378 474 590 748 801 898 996 1028 1043 1175 1212 1271 1334 1341 1403 1419 1430 2428 2796 2896 2950 2968 3011", "poses_and_their_eV_above_it_on_the_structures_mesh": [["C to 3 Mo; C to 2 Mo; H to 1 Mo", 0.0], ["C to 3 Mo; C to 1 Mo", 0.02], ["C to 4 Mo; C to 2 Mo; C to 1 Mo; H to 1 Mo", 0.04]], "structure_Å": "C1 0.00 0.00 1.31; C2 -0.53 1.16 1.96; H3 -1.67 1.18 2.08; C4 0.08 1.84 3.18; H5 -0.21 1.27 4.08; H6 1.18 1.77 3.10; C7 -0.35 3.30 3.35; H8 -1.44 3.40 3.35; H9 0.05 3.92 2.52; H10 0.05 3.73 4.28; Mo(s) -1.29 -1.04 0.01; Mo(s) 1.48 -0.98 0.12; Mo(s) 0.57 1.62 0.00; Mo(s) -2.19 1.67 0.10"}, "doubts": ["Some of these results are doubtful; see the notes after them."], "notes_on_the_results": {"doubts": ["In DFT 1 of its 5 starts didn't stay whole, and the lowest of those became CH3CH2CC* + H*, so this minimum may be a high and short-lived one, whose energy is no guide to how strongly the face binds it."]}, "run_times": ["a search for a fragment's poses with the learned potential PET-MAD (74 atoms): 214 s on 16 vCPUs (AMD EPYC).", "relaxations with a learned potential, and not DFT (74 atoms): 29 s on one shared H100.", "rev-vdW-DF2 relaxation of a slab, 6 runs (64 to 74 atoms): 29 to 180 s each on 16 vCPUs (AMD EPYC).", "rev-vdW-DF2 single point on a slab, with a search for lower electronic states, 4 runs (64 to 74 atoms): 20 to 282 s each on 16 vCPUs (AMD EPYC).", "r²SCAN+rVV10 single point on a slab, with a search for lower electronic states, 2 runs (64 to 74 atoms): 139 to 166 s each on 16 vCPUs (AMD EPYC).", "optB88-vdW single point on a slab, with a search for lower electronic states, 2 runs (64 to 74 atoms): 41 to 42 s each on 16 vCPUs (AMD EPYC).", "RPBE single point on a slab, with a search for lower electronic states, 2 runs (64 to 74 atoms): 38 to 45 s each on 16 vCPUs (AMD EPYC).", "rev-vdW-DF2 force constants of an adsorbate by finite differences in the DFT code, 2 runs (74 atoms): 355 to 583 s each on 16 vCPUs (AMD EPYC)."]}